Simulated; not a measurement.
{"formula": "La2MgN2I2", "space_group": "I4/mmm", "property": "band gap", "method": {"name": "HSE06, without phonons or spin–orbit coupling, but for the values that name the coupling", "program": "dft", "known_error": "In our tests on 150 semiconductors to which it gave 1 to 4 eV, HSE06 missed the measured gap by 0.3 eV on average, and was up to about 1 eV too narrow in ionic ones."}, "notes": ["The change that spin–orbit coupling makes to the gap is from HSE06 made self-consistent with it.", "Coordinates of k are in the reciprocal axes of the conventional cell."], "values": {"band_gap_eV": 1.33, "gap_type": "indirect", "valence_top_at": "zone-boundary point k = (0.5, 0.5, 0)", "conduction_bottom_at": "zone-boundary point k = (0, 0, 1)", "least_direct_gap_eV": 1.9, "least_direct_gap_at": "zone-boundary point k = (0, 0, 1)", "band_gap_with_spin_orbit_eV": 1.34, "least_direct_gap_with_spin_orbit_eV": 1.86}, "structure": {"cell": {"a": 4.175, "c": 19.304}, "sites": [["La", "4e", 0, 0, 0.4209], ["Mg", "2a", 0, 0, 0], ["N", "4c", 0, 0.5, 0], ["I", "4e", 0, 0, 0.1721]], "relaxed_in": "r²SCAN+rVV10", "starting_structure": "a calculated one from the Alexandria database"}, "ground_state": {"method": "r²SCAN+rVV10", "program": "dft", "energy_above_hull_meV_per_atom": 8, "band_gap_eV": 0.76, "band_gap_with_spin_orbit_eV": 0.76, "magnetic_order": "none"}, "run_times": {"this_property": ["HSE06 single point with band energies, 2 runs (7 atoms): 10 s (25 k-points, bands at 3 k-points) and 19 s (147 k-points, bands at 4 k-points) on 16 vCPUs (Intel Xeon).", "HSE06+SOC single point with band energies (7 atoms, 25 k-points, bands at 3 k-points): 57 s on 16 vCPUs (Intel Xeon).", "Together these used 23 vCPU-minutes."]}}